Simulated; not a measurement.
{"property": "adsorption energy", "adsorbate": "Sn(NMe2)4", "adsorbate_name": "tetrakis(dimethylamido)tin", "adsorbate_formula": "C8H24N4Sn", "surface": "θ-TaN(0001), with a full layer of NH in the places of the next N", "series": ["Adsorption of the compounds M(NMe2)4 on θ-TaN(0001), with a full layer of NH in the places of the next N, changing the central atom M", "Adsorption of Sn(NMe2)4 on NHx-ended nitrides, changing the nitride"], "definition": "The energy of the slab with one adsorbate, less those of the relaxed clean slab and the free adsorbate, so that a negative one means binding. It has no zero-point, thermal or spin–orbit term.", "method": "Plane-wave PAW DFT, with a dipole correction and Gaussian smearing of 0.2 eV, extrapolated to none. r²SCAN+rVV10 relaxed the slabs at a cutoff of 570 eV with a shifted 2×2 mesh, and their energies are single points with a shifted 3×3 mesh. rev-vdW-DF2 and vdW-DF2 each relaxed the lowest structure and its references again, with no search of its own (so a looser form may be lower in it) and with the slab scaled to its own lattice, at 510 eV (570 for vdW-DF2). The free adsorbate is in a box, at Γ with 0.01 eV of smearing, relaxed from a conformer that the learned potential OrbMol chose. The DFT code's cutoffs are the middle of a smooth edge, and its single points have its search for lower electronic states. The slab's runs have no spin.", "slab": "The slab was cut from the bulk crystal, with 7 atomic layers, and Ta outermost on both sides. The lowest 3 are held at the bulk's places. Its cell has 48 Ta, 48 N and 12 H, and one adsorbate on one side, which is 1.12 per nm².", "search": "The learned potential PET-MAD with D3 and another learned potential proposed poses from 240 starts and 48 further moves. DFT took a few steps in 10 trials, and went on to relax 4. The search was for the whole molecule, and didn't look for its reactions, whose products may lie much lower. Starts were put in contact, so a barrier may lie between the gas and a structure here.", "known_errors": "This sort of face wasn't checked against measurements. On others r²SCAN+rVV10 mostly bound small adsorbates too strongly, with mean errors of 23% for atoms, radicals and CO on bare metals, 31% for other molecules there and 41% on bare conducting compounds. Against the RPA on its own structures, on Cu, Ru, Mo and TiN, r²SCAN+rVV10 bound molecules more strongly by 0.42 eV on average (44%, in 38 cases), and atoms and radicals by 0.45 eV (12%, in 17). rev-vdW-DF2 did so by 21% and 13%. In 70 random cases, two searches that were at least as thorough as this one differed by over 0.05 eV in five (by up to 1.2 eV, or about 50%), and in a sixth only one of them found a minimum with the molecule whole. So a lower structure is missed in a few per cent or more. In 25 cases, 1.3 to 2 times the area moved the energy by 0.02 eV on average (1%), and 0.19 at most. On ten metallic faces two more held layers moved CO's and O's energies by 0.06 eV on average (2%), and by 0.13 at most.", "notes": ["θ-TaN has the structure of WC, and isn't the usual hexagonal phase, ε. Barrier films are mostly cubic or amorphous. The full, ordered layer is an idealised ending."], "adsorption_energy_eV": {"r²SCAN+rVV10": -0.93, "rev-vdW-DF2": -0.77, "vdW-DF2": -0.82}, "agreement": "The 3 functionals agree on the sign. They span 0.16 eV, or 17% of r²SCAN+rVV10's value.", "log10_of_the_desorption_rate_per_s": {"about": "Only an estimate, which takes the binding energy for the barrier. Its prefactor of 1e16 per second is assumed, and could be off by two or three powers of ten. Each 0.1 eV of error in the energy is about another, and r²SCAN+rVV10 mostly binds too strongly, so the true rate is probably higher, and may lie outside the range. A reaction may come first.", "150 °C": {"r²SCAN+rVV10": 5, "range_over_the_functionals": [5, 7]}, "300 °C": {"r²SCAN+rVV10": 8, "range_over_the_functionals": [8, 9]}}, "in_r²SCAN+rVV10": {"geometry": {"about": "A bond here is a distance within 0.4 Å of the sum of two covalent radii, or 0.3 Å with H.", "binding": "No atom of it is within bonding distance of the surface. It accepts 1 hydrogen bond.", "hydrogen_bonds_ang": [{"surface N–H···N": 2.36}], "height_of_its_lowest_C_over_the_outermost_N_ang": 3.08, "its_most_changed_bonds_free_and_adsorbed_ang": {"Sn–N": [[2.033, 2.054], [2.033, 2.045], [2.033, 2.029], [2.033, 2.033]]}, "largest_move_in_the_slab_but_for_H_ang": {"N": 0.01}, "shortest_distance_to_its_periodic_images_ang": 3.5}, "parts_of_the_energy_eV": {"straining_the_slab": 0.04, "straining_the_adsorbate": 0.18, "between_its_periodic_images_without_the_slab": -0.08, "joining_the_two_in_those_shapes": -1.07}, "rVV10's_term_within_the_whole_eV": -0.84, "bader_charges_e": {"net_on_the_adsorbate's_atoms": 0.0, "at_its_closest_bonds_before_and_after": {"surface H (which had bonds to 1 N)": [0.35, 0.39], "adsorbate N (which had bonds to 2 C and 1 Sn)": [-1.23, -1.22]}}, "dipole_of_the_free_adsorbate_debye": 0.0, "work_function_clean_and_covered_eV": [2.97, 2.62], "other_relaxed_structures": [{"binding": "No atom of it is within bonding distance of the surface. It accepts 3 hydrogen bonds.", "energy_from_the_same_zero_eV": -0.92}, {"binding": "No atom of it is within bonding distance of the surface, and it has no ordinary hydrogen bond.", "energy_from_the_same_zero_eV": -0.8}], "structure": {"about": "In Å, from the slab's nearest atom, with z along the outward normal.", "cell_ang": [[10.15, 0.0, 0.0], [-5.075, 8.79, 0.0], [0.0, 0.0, 35.0]], "adsorbate": ["Sn -4.31 -1.50 3.05", "C -5.42 -1.50 5.87", "N -4.21 -1.71 5.09", "C -3.04 -1.15 5.75", "H -5.63 -0.44 6.07", "H -5.33 -2.00 6.84", "H -6.28 -1.92 5.35", "H -2.15 -1.28 5.12", "H -2.86 -1.68 6.70", "H -3.14 -0.08 5.98", "C -1.50 -1.01 2.07", "N -2.48 -2.05 2.35", "C -1.85 -3.24 2.88", "H -1.98 -0.15 1.60", "H -0.76 -1.40 1.36", "H -0.96 -0.67 2.97", "H -1.23 -3.04 3.77", "H -2.59 -3.99 3.16", "H -1.19 -3.68 2.12", "C -6.06 0.76 2.08", "N -4.68 0.39 2.37", "C -3.99 1.46 3.07", "H -6.06 1.67 1.47", "H -6.55 -0.02 1.50", "H -6.66 0.97 2.99", "H -3.94 2.35 2.43", "H -2.96 1.17 3.31", "H -4.49 1.76 4.01", "C -7.10 -2.63 2.71", "N -5.72 -2.75 2.28", "C -5.33 -4.14 2.12", "H -7.38 -1.59 2.90", "H -7.32 -3.21 3.62", "H -7.77 -3.01 1.92", "H -4.34 -4.22 1.68", "H -6.03 -4.64 1.43", "H -5.35 -4.71 3.07"], "nearest_atoms_of_the_slab": ["H 0.00 0.00 0.00", "H -5.08 -5.92 0.00", "H -5.07 2.92 0.01", "H -4.98 -0.03 -0.01", "H -7.67 -4.43 0.01", "H -7.66 1.45 0.00", "H -0.01 -2.99 0.01", "H -2.63 -1.59 -0.01", "H -5.15 -2.87 -0.01", "H -2.60 1.43 0.00", "H -7.61 -1.52 0.00", "H -2.55 -4.39 0.00", "N -0.02 -0.03 -1.01", "N -5.09 -0.04 -1.01", "N -5.10 -5.91 -1.01", "N -5.09 2.89 -1.01", "N -7.64 -4.43 -1.01", "N -0.03 -2.97 -1.00", "N -7.64 1.43 -1.01", "N -2.57 -1.51 -1.02", "N -5.10 -2.96 -1.02", "N -2.56 1.43 -1.01", "N -7.64 -1.50 -1.01", "N -2.56 -4.43 -1.01", "Ta -0.87 -1.51 -2.23", "Ta -5.95 -4.43 -2.24", "Ta -5.95 1.42 -2.23"]}}, "as_the_other_functionals_relaxed_it": {"rev-vdW-DF2": {"lattice_longer_by_percent": 0.3, "distance_from_its_N_to_H_ang": 2.44}, "vdW-DF2": {"lattice_longer_by_percent": 2.7, "binding": "No atom of it is within bonding distance of the surface, and it has no ordinary hydrogen bond.", "distance_from_its_N_to_H_ang": 2.44}}, "orbital_levels_from_the_vacuum_eV": {"about": "An empty level within 1.2 eV of the vacuum is left out.", "r²SCAN+rVV10": {"free_adsorbate": {"highest_filled": -4.72}}}, "runs_below": "They are those on the slab with its adsorbate, and any that ran out of memory. The references' had like inputs, and are left out with their warnings. The first steps were stopped after six on purpose, which the DFT code can call a failure.", "run_times": ["run in the DFT code that needed more memory, 2 runs: 44 to 1,503 s each on 8 vCPUs (AMD EPYC).", "relaxations with a learned potential, and not DFT (145 atoms): 41 s on one shared H100.", "search for poses with the learned potential PET-MAD-S 1.6.0 and D3 (145 atoms): 2,151 s on 16 vCPUs (AMD EPYC).", "r²SCAN+rVV10 first steps from several poses in the DFT code, 3 runs (145 atoms): 908 to 1,806 s each on 8 vCPUs (AMD EPYC, Intel Xeon).", "r²SCAN+rVV10 relaxation, 3 runs (145 atoms): 188 to 621 s each on 8 vCPUs (AMD EPYC, Intel Xeon).", "r²SCAN+rVV10 single point, 3 runs (145 atoms): 477 to 820 s each on 16 vCPUs (Intel Xeon).", "rev-vdW-DF2 relaxation (145 atoms): 744 s on 8 vCPUs (AMD EPYC).", "rev-vdW-DF2 single point (145 atoms): 427 s on 16 vCPUs (Intel Xeon).", "vdW-DF2 relaxation (145 atoms): 613 s on 8 vCPUs (Intel Xeon).", "vdW-DF2 single point (145 atoms): 405 s on 16 vCPUs (Intel Xeon)."]}